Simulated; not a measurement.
{"formula": "PrAuIn", "space_group": "P-62m", "property": "surface energy and work function", "of": {"face": "(1 0 -1 0)", "termination": "Pr, with Au at 0.53 Å beneath it as cut"}, "method": {"name": "r²SCAN on a slab", "program": "our DFT code", "known_error": "In our r²SCAN tests, work functions were 0.2 eV too low on average and up to 0.7 (37 faces of 16 crystals), and five elements' mean surface energies within 21% of measurement; compounds' are untested."}, "notes": ["The surface stress is rough: in our test on one face of a metal, it went from 0.8 to 1.9 N/m with the mesh and the thickness.", "The cut breaks 12.1 Pr–Au (3.17 Å), 12.1 Pr–In (3.39 Å) and 6.1 Au–In (2.98 Å) bonds per nm², for the two new faces together.", "The slab is bare and stoichiometric. A learned potential (PET-OMat) chose its cut and starting positions, from which r²SCAN relaxed it. A reconstruction may have been missed, and no other thickness was tried.", "The values leave out spin–orbit coupling.", "The remaining notes are on the crystal's structure and ground state.", "Pr is calculated as trivalent, with its 4f electrons held in the core, so their moment and levels are left out. Its PAW file is pslibrary's, regenerated with an added f projector that was set by agreement with VASP.", "The ground state's values with spin–orbit coupling are our DFT code's without it, plus the changes that VASP finds in r²SCAN, since our DFT code can't add it with our PAW files that hold 4f electrons in the core."], "caution": "The crystal's structure or ground state is in some doubt; see the notes after the results.", "values": {"surface_energy_J_per_m2": 1.17, "work_function_eV": 3.17, "tensile_surface_stress_averaged_over_directions_N_per_m": 0.9, "outer_atoms_move_out_from_slab_middle_A": {"Pr": -0.21}}, "structure": {"cell": {"a": 7.801, "c": 4.226}, "sites": [["Pr", "3f", 0.411, 0, 0], ["Au", "1a", 0, 0, 0], ["Au", "2d", "1/3", "2/3", 0.5], ["In", "3g", 0.7503, 0, 0.5]], "relaxed_in": "r²SCAN", "starting_structure": "a measured one from the Crystallography Open Database", "slab": {"atoms": 18, "thickness_A": 13.5, "surface_cell": {"a": 4.23, "b": 7.8, "gamma": 90.0}}}, "ground_state": {"method": "r²SCAN", "program": "our DFT code", "energy_above_hull_meV_per_atom": 0, "magnetic_order_without_4f_moments": "none"}, "notes_on_the_results": {"notes": ["The remaining notes are on the crystal's structure and ground state.", "Learned potentials relaxed some other structures of this formula and put them higher, and DFT didn't calculate them, so one may still be lower."]}, "run_times": {"this_property": ["The learned potential PET-OMat, first guess at the structure, which DFT may not use (9 atoms): 10 s on 4 vCPUs (AMD EPYC).", "The learned potential PET-OMat, screening and relaxations of candidate slabs, 3 runs (at most 112 atoms): from 17 s (1 face) to 3.0 min (10 faces) on 16 vCPUs, summing to 3.8 min.", "Our DFT code, r²SCAN relaxation in a fixed cell, 4 runs (cell with vacuum): from 33 s (27 atoms, 25 k-points, 4 steps) to 10 min (72 atoms, 15 k-points, 5 steps) on 16 vCPUs (Intel Xeon), summing to 14 min.", "Our DFT code, r²SCAN single point, 5 runs: from 47 s (27 atoms, 49 k-points, cell with vacuum) to 12 min (72 atoms, 28 k-points, cell with vacuum) on 16 vCPUs (Intel Xeon), summing to 19 min.", "Our DFT code, r²SCAN single point, 3 runs (9 atoms): from 45 s (784 k-points) to 3.0 min (1,127 k-points) on 4 vCPUs (Intel Xeon), summing to 6.4 min.", "Together these used 10 vCPU-hours.", "These runs were for 4 cuts of its faces together."]}}